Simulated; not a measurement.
{"material": "amorphous Mg₀.₆Al₀.₄O₀.₈₇N₀.₂₂ on 4H-SiC", "family": "amorphous insulators on GaN and silicon carbide", "design": {"channel": "4H-SiC", "host": "Mg", "guest": "Al", "share": 0.4, "nitrogen": 0.2}, "what": "one cell of amorphous Mg₀.₆Al₀.₄O₀.₈₇N₀.₂₂", "formula": "Al26Mg39N14O57", "method": "Quenched from the melt with the learned potential PET-MAD, which also gave the vibrations, and relaxed with its cell in r²SCAN (our DFT code). The gap with vibrations is from one snapshot, so its difference from the gap at rest is noisy. A gap is at Γ. It passes over one filled level for every 20 anions, and up to as many empty ones that are spread over fewer than ten atoms. The optical permittivity is from r²SCAN in VASP.", "check_against_measurements": {"summary": "Barriers for holes were compared with 18 photoemission values from three groups, mostly of simple oxides on GaN. A change of insulator within one group's values was 0.63 eV off, against 1.03 eV for predicting no change, but among the metal oxides alone it was hardly better than predicting no change. Barriers for electrons failed the same check (1.6 eV off, no better than no change), and oxynitrides, the interface's own dipole and the other properties are unchecked.", "properties": {"barrier for holes": {"bar": "missed, with an error in a change of 0.63 eV, where 0.5 was allowed and predicting no change gives 1.03", "least_change_taken_as_resolved": "0.65 eV"}}, "failed": {"barrier for electrons": "an error in a change of 1.63 eV, against a bar of 0.50 and 1.60 for predicting no change"}}, "known_limit": "Against 12 measured cases on GaN and SiC, ten of this method's conduction edges were within about 0.8 eV, as often high as low. MgO's was about 3 eV too low, and that of an oxide of Al and Ti 1.5 eV too high. So a change in the barrier for electrons between insulators was no better than predicting none.", "caveats": ["By our own rule, a cell is partly crystallised if its cations' strongest Bragg peak is over half a perfect crystal's. Glassy ones have 0.15 to 0.4 of it, and some lie between.", "The hybrid's gaps of these glasses can miss those of real films by about 2 eV either way. Silica's is 9.9 eV against a measured 8.9 (Afanas'ev and Stesmans, 2000), and MgO's barriers on GaN are 2.3 eV for holes and 0.1 for electrons, against a measured 1.2 and 2.8 (Supardan and colleagues, 2019)."], "quench_ps": 14.4, "partly_crystallised": false, "density_g_cm3": 2.874, "optical_permittivity_zz": 3.089, "gap_ev": {"r2scan": 3.058, "hse06": 3.866, "dielectric_dependent_pbe0": 5.215, "dielectric_dependent_pbe0_with_vibrations": 4.973}, "cations": {"Al": {"anions_around": 4.077, "median_bond_angstrom": 1.809}, "Mg": {"anions_around": 4.538, "median_bond_angstrom": 2.052}}, "largest_force_left_ev_angstrom": 0.032, "structure_from_learned_potential": {"lattice_angstrom": [[11.691, 0.0, 0.0], [0.0, 11.691, 0.0], [0.0, 0.0, 11.691]], "sites_fractional": [["Al", 0.995, 0.1934, 0.4363], ["O", 0.905, 0.4189, 0.1505], ["O", 0.5733, 0.8367, 0.5308], ["Mg", 0.5378, 0.9243, 0.1231], ["N", 0.795, 0.428, 0.9315], ["O", 0.9189, 0.7944, 0.2064], ["O", 0.9281, 0.0969, 0.5436], ["O", 0.1929, 0.0406, 0.6064], ["Al", 0.6026, 0.4733, 0.4305], ["Al", 0.8645, 0.4015, 0.5488], ["O", 0.3373, 0.5193, 0.7525], ["O", 0.6328, 0.8938, 0.828], ["O", 0.4564, 0.8885, 0.9857], ["O", 0.6254, 0.186, 0.8984], ["Al", 0.6292, 0.7076, 0.1559], ["O", 0.036, 0.889, 0.4894], ["O", 0.0709, 0.1122, 0.9078], ["Al", 0.8893, 0.8772, 0.7728], ["Mg", 0.7853, 0.6263, 0.9435], ["O", 0.3668, 0.9598, 0.2165], ["N", 0.8366, 0.1958, 0.0644], ["O", 0.7658, 0.0602, 0.291], ["Al", 0.9353, 0.0822, 0.9882], ["Al", 0.047, 0.5705, 0.7434], ["Mg", 0.4226, 0.3492, 0.5109], ["Al", 0.1557, 0.9864, 0.4715], ["Al", 0.0195, 0.8789, 0.1364], ["Al", 0.08, 0.7902, 0.6083], ["O", 0.2508, 0.8826, 0.865], ["Mg", 0.237, 0.4592, 0.9895], ["Al", 0.4488, 0.5672, 0.8417], ["O", 0.6866, 0.407, 0.322], ["Al", 0.1341, 0.3554, 0.5901], ["O", 0.2306, 0.7822, 0.6489], ["Mg", 0.0979, 0.9367, 0.885], ["O", 0.3971, 0.5487, 0.9797], ["Mg", 0.6527, 0.9242, 0.662], ["Mg", 0.2166, 0.2043, 0.987], ["O", 0.5806, 0.4021, 0.5587], ["Al", 0.2827, 0.8508, 0.2751], ["Mg", 0.2736, 0.7242, 0.8038], ["O", 0.795, 0.8039, 0.4066], ["Mg", 0.7885, 0.6313, 0.3744], ["Al", 0.6417, 0.7909, 0.401], ["Mg", 0.0213, 0.5755, 0.5023], ["Mg", 0.6621, 0.1266, 0.0519], ["Mg", 0.1258, 0.0619, 0.2254], ["N", 0.6213, 0.3638, 0.101], ["O", 0.3687, 0.2244, 0.2447], ["O", 0.1284, 0.6465, 0.8452], ["Mg", 0.3581, 0.6158, 0.1253], ["Mg", 0.2841, 0.5386, 0.5995], ["Mg", 0.6376, 0.3521, 0.9156], ["N", 0.0085, 0.3359, 0.5], ["O", 0.318, 0.4348, 0.1533], ["O", 0.5384, 0.0954, 0.163], ["N", 0.682, 0.1023, 0.6621], ["Mg", 0.2995, 0.1577, 0.6743], ["O", 0.3336, 0.3228, 0.9332], ["O", 0.402, 0.6401, 0.5273], ["Mg", 0.7792, 0.8968, 0.2209], ["Al", 0.5413, 0.7974, 0.9016], ["Mg", 0.5323, 0.127, 0.7675], ["O", 0.0149, 0.602, 0.3023], ["O", 0.5287, 0.5924, 0.1868], ["O", 0.0332, 0.9033, 0.7269], ["N", 0.616, 0.6308, 0.4278], ["Mg", 0.2822, 0.7481, 0.4813], ["N", 0.8878, 0.234, 0.755], ["Mg", 0.6055, 0.2277, 0.5631], ["Al", 0.7907, 0.3481, 0.0703], ["Mg", 0.0421, 0.7701, 0.3479], ["O", 0.8102, 0.8627, 0.6445], ["Mg", 0.6424, 0.4851, 0.6875], ["Mg", 0.5984, 0.0478, 0.3145], ["N", 0.3056, 0.694, 0.2805], ["O", 0.9177, 0.2284, 0.3044], ["O", 0.5843, 0.194, 0.3954], ["Al", 0.7408, 0.8765, 0.9412], ["O", 0.7772, 0.2778, 0.5206], ["O", 0.1246, 0.6973, 0.4808], ["N", 0.9774, 0.0277, 0.135], ["N", 0.6539, 0.7359, 0.0022], ["O", 0.0653, 0.8276, 0.0057], ["N", 0.3857, 0.0462, 0.7765], ["O", 0.9789, 0.6777, 0.654], ["N", 0.813, 0.482, 0.6725], ["Mg", 0.8724, 0.9248, 0.504], ["O", 0.8728, 0.5096, 0.4429], ["Al", 0.2507, 0.3176, 0.2214], ["Al", 0.3591, 0.9803, 0.9147], ["Al", 0.3855, 0.0973, 0.1601], ["Mg", 0.4423, 0.6065, 0.3475], ["O", 0.1066, 0.1019, 0.3871], ["Mg", 0.9715, 0.4258, 0.3252], ["O", 0.1765, 0.603, 0.0732], ["O", 0.1187, 0.5052, 0.6286], ["O", 0.9464, 0.6204, 0.0108], ["O", 0.4676, 0.4336, 0.3673], ["Al", 0.8191, 0.1732, 0.6244], ["Mg", 0.2848, 0.9315, 0.7009], ["N", 0.8602, 0.9822, 0.8884], ["Al", 0.8714, 0.1208, 0.201], ["O", 0.0973, 0.3485, 0.9896], ["O", 0.1509, 0.2496, 0.7012], ["O", 0.9996, 0.4479, 0.8156], ["Al", 0.6442, 0.4875, 0.1968], ["O", 0.6273, 0.6491, 0.6798], ["O", 0.3244, 0.0819, 0.0232], ["O", 0.7458, 0.6078, 0.2022], ["Al", 0.0826, 0.6808, 0.9849], ["Mg", 0.5187, 0.2932, 0.2731], ["O", 0.4446, 0.7155, 0.8213], ["O", 0.4429, 0.2493, 0.6533], ["Al", 0.5433, 0.6875, 0.5643], ["O", 0.1346, 0.8835, 0.238], ["O", 0.8319, 0.7536, 0.8419], ["Mg", 0.393, 0.3588, 0.7797], ["O", 0.1265, 0.3934, 0.2643], ["Mg", 0.4443, 0.3979, 0.0451], ["Mg", 0.7458, 0.2447, 0.3611], ["Mg", 0.7629, 0.1207, 0.8259], ["Mg", 0.0494, 0.2776, 0.835], ["Mg", 0.9682, 0.4599, 0.9831], ["Mg", 0.9128, 0.6242, 0.1712], ["O", 0.7061, 0.9597, 0.0674], ["Mg", 0.1709, 0.5636, 0.2424], ["Mg", 0.0468, 0.0935, 0.6843], ["Al", 0.8575, 0.3906, 0.7889], ["O", 0.269, 0.382, 0.5317], ["N", 0.6125, 0.836, 0.2543], ["O", 0.5419, 0.4465, 0.8204], ["O", 0.2686, 0.9021, 0.4207], ["Mg", 0.8002, 0.6765, 0.6828], ["O", 0.1709, 0.2034, 0.1536], ["Mg", 0.0341, 0.3014, 0.1421]]}, "structure_after_r2scan": {"lattice_angstrom": [[11.681, -0.082, 0.012], [-0.082, 11.317, -0.245], [0.012, -0.245, 12.057]], "sites_fractional": [["Al", 0.9918, 0.1994, 0.4421], ["O", 0.9073, 0.4307, 0.1431], ["O", 0.5845, 0.8429, 0.5192], ["Mg", 0.542, 0.9263, 0.1184], ["N", 0.8001, 0.4292, 0.9273], ["O", 0.9069, 0.7975, 0.1959], ["O", 0.9261, 0.0953, 0.5414], ["O", 0.1945, 0.0389, 0.6059], ["Al", 0.5997, 0.4686, 0.4236], ["Al", 0.8599, 0.3993, 0.5516], ["O", 0.3394, 0.5219, 0.7578], ["O", 0.6387, 0.8959, 0.8306], ["O", 0.4596, 0.8969, 0.9837], ["O", 0.6292, 0.1852, 0.897], ["Al", 0.6318, 0.7071, 0.154], ["O", 0.0377, 0.8883, 0.4971], ["O", 0.0717, 0.1145, 0.9215], ["Al", 0.8943, 0.8735, 0.776], ["Mg", 0.7884, 0.6257, 0.9388], ["O", 0.3675, 0.9515, 0.2142], ["N", 0.8438, 0.2044, 0.0676], ["O", 0.7555, 0.0789, 0.2823], ["Al", 0.9367, 0.0831, 0.9981], ["Al", 0.055, 0.5727, 0.7484], ["Mg", 0.4247, 0.3314, 0.5006], ["Al", 0.1563, 0.9885, 0.4722], ["Al", 0.0176, 0.8801, 0.1422], ["Al", 0.0816, 0.7844, 0.6058], ["O", 0.2506, 0.8798, 0.8641], ["Mg", 0.2397, 0.4611, 0.9879], ["Al", 0.4493, 0.5676, 0.8497], ["O", 0.678, 0.3948, 0.3133], ["Al", 0.1407, 0.3535, 0.6012], ["O", 0.2303, 0.7721, 0.6468], ["Mg", 0.0986, 0.9384, 0.8891], ["O", 0.3987, 0.5521, 0.9832], ["Mg", 0.6569, 0.9125, 0.6646], ["Mg", 0.2166, 0.2047, 0.9882], ["O", 0.5795, 0.4022, 0.5494], ["Al", 0.2771, 0.8496, 0.2781], ["Mg", 0.2788, 0.7177, 0.8005], ["O", 0.8077, 0.8006, 0.4084], ["Mg", 0.8004, 0.6256, 0.3665], ["Al", 0.6537, 0.7921, 0.393], ["Mg", 0.028, 0.5534, 0.5152], ["Mg", 0.6567, 0.1439, 0.054], ["Mg", 0.1173, 0.0715, 0.234], ["N", 0.6241, 0.3628, 0.0886], ["O", 0.3533, 0.2174, 0.2553], ["O", 0.1336, 0.6481, 0.8533], ["Mg", 0.3547, 0.6129, 0.1307], ["Mg", 0.2986, 0.5375, 0.6051], ["Mg", 0.6408, 0.357, 0.9101], ["N", 0.0111, 0.3431, 0.5157], ["O", 0.3195, 0.4266, 0.1453], ["O", 0.5333, 0.1065, 0.1694], ["N", 0.6818, 0.0967, 0.6648], ["Mg", 0.3026, 0.1563, 0.6747], ["O", 0.3349, 0.3218, 0.9261], ["O", 0.4052, 0.6412, 0.5207], ["Mg", 0.7808, 0.9138, 0.2016], ["Al", 0.5454, 0.8017, 0.9035], ["Mg", 0.5352, 0.1208, 0.7691], ["O", 0.9933, 0.6074, 0.2957], ["O", 0.5256, 0.5917, 0.1852], ["O", 0.0376, 0.9064, 0.7293], ["N", 0.619, 0.6293, 0.4152], ["Mg", 0.2765, 0.7404, 0.4726], ["N", 0.8931, 0.2256, 0.7534], ["Mg", 0.6031, 0.2192, 0.5672], ["Al", 0.7927, 0.3566, 0.0633], ["Mg", 0.0215, 0.772, 0.3562], ["O", 0.817, 0.8592, 0.65], ["Mg", 0.6358, 0.4882, 0.6809], ["Mg", 0.59, 0.037, 0.3139], ["N", 0.3014, 0.6894, 0.2848], ["O", 0.9171, 0.2409, 0.3145], ["O", 0.5699, 0.1865, 0.4042], ["Al", 0.7439, 0.881, 0.9419], ["O", 0.7755, 0.2688, 0.5224], ["O", 0.1153, 0.6879, 0.4756], ["N", 0.9694, 0.031, 0.1439], ["N", 0.6558, 0.7395, 0.0037], ["O", 0.0749, 0.8375, 0.0148], ["N", 0.3814, 0.0494, 0.7809], ["O", 0.9837, 0.6724, 0.6586], ["N", 0.8075, 0.477, 0.6763], ["Mg", 0.8744, 0.9212, 0.5142], ["O", 0.8698, 0.5033, 0.4465], ["Al", 0.2467, 0.3208, 0.2222], ["Al", 0.3591, 0.9827, 0.9145], ["Al", 0.379, 0.0927, 0.1627], ["Mg", 0.4397, 0.602, 0.3434], ["O", 0.1043, 0.1061, 0.3938], ["Mg", 0.9627, 0.428, 0.3174], ["O", 0.1759, 0.606, 0.0774], ["O", 0.1343, 0.5086, 0.6394], ["O", 0.9489, 0.6287, 0.0069], ["O", 0.4631, 0.4264, 0.3638], ["Al", 0.8174, 0.1681, 0.6266], ["Mg", 0.276, 0.9294, 0.7062], ["N", 0.8659, 0.9801, 0.8938], ["Al", 0.8697, 0.1377, 0.2032], ["O", 0.0993, 0.3546, 0.9857], ["O", 0.1547, 0.2484, 0.7075], ["O", 0.0015, 0.4474, 0.8117], ["Al", 0.6377, 0.4821, 0.1959], ["O", 0.6305, 0.6574, 0.6623], ["O", 0.3242, 0.0837, 0.0275], ["O", 0.7415, 0.6035, 0.1991], ["Al", 0.0888, 0.6864, 0.9893], ["Mg", 0.511, 0.2764, 0.2754], ["O", 0.4505, 0.7164, 0.8232], ["O", 0.4488, 0.2449, 0.6516], ["Al", 0.5493, 0.6905, 0.5486], ["O", 0.1269, 0.8837, 0.2471], ["O", 0.8323, 0.7476, 0.8375], ["Mg", 0.3936, 0.3558, 0.7771], ["O", 0.1246, 0.4035, 0.2652], ["Mg", 0.4454, 0.394, 0.0406], ["Mg", 0.7365, 0.2384, 0.3672], ["Mg", 0.7666, 0.1146, 0.8265], ["Mg", 0.0518, 0.2742, 0.8372], ["Mg", 0.9716, 0.4649, 0.9742], ["Mg", 0.9057, 0.6226, 0.1607], ["O", 0.7029, 0.9726, 0.0624], ["Mg", 0.1576, 0.5773, 0.2448], ["Mg", 0.0453, 0.092, 0.6785], ["Al", 0.859, 0.3879, 0.786], ["O", 0.2759, 0.3717, 0.5413], ["N", 0.6206, 0.8446, 0.2528], ["O", 0.5455, 0.45, 0.8171], ["O", 0.268, 0.9025, 0.4203], ["Mg", 0.8031, 0.671, 0.681], ["O", 0.1631, 0.2071, 0.1505], ["Mg", 0.0352, 0.313, 0.1306]]}, "run_times": ["r²SCAN and HSE06 on the channel's crystal in our DFT code (8 atoms): 8 s on 16 vCPUs (Intel Xeon).", "melt, quench and vibrations of the glass with PET-MAD, 6 runs (136 atoms): 2,741 to 2,899 s each on 4 vCPUs (AMD EPYC).", "r²SCAN relaxation of the glass in our DFT code, 6 runs (136 atoms): 230 to 442 s each on 16 vCPUs (Intel Xeon).", "levels of the glass in our DFT code, once with HSE06 and twice with dielectric-dependent PBE0, 6 runs (136 atoms): 457 to 921 s each on 16 vCPUs (Intel Xeon).", "melt and quench of the insulator on the channel with PET-MAD, 10 runs (304 atoms): 1,150 to 2,002 s each on 16 vCPUs (AMD EPYC).", "r²SCAN relaxation of the stack in our DFT code, 10 runs (400 atoms): 253 to 696 s each on 16 vCPUs (Intel Xeon)."]}